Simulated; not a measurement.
{"formula": "C6H3N2SBr", "space_group": "P-1", "property": "point defect", "of": {"defect": "C vacancy", "site": ["C", "2i", 0.1914, 0.2553, 0.0927]}, "method": {"name": "r²SCAN+rVV10 supercell at one k-point, searched from several starting structures in PBEsol, corrected for its size, and set against HSE06's band edges", "program": "VASP 6.6.1, with our DFT code for the band edges and the permittivity, and pydefect 0.10.1 for the correction"}, "notes": ["The remaining notes are on the crystal's structure and ground state.", "In a crystal of molecules, the gap in r²SCAN+rVV10 was typically 35 to 45% narrower than by G₀W₀ in our tests."], "caution": "Some of these results are doubtful; see the notes after them.", "structure": {"cell": {"a": 6.982, "b": 7.142, "c": 7.582, "alpha": 68.84, "beta": 76.25, "gamma": 69.36}, "sites": [["C", "2i", 0.1661, 0.0702, 0.2378], ["C", "2i", 0.1914, 0.2553, 0.0927], ["C", "2i", 0.2012, 0.8892, 0.1953], ["C", "2i", 0.2539, 0.2609, 0.9057], ["C", "2i", 0.2625, 0.8874, 0.0043], ["C", "2i", 0.2908, 0.0762, 0.8589], ["H", "2i", 0.1224, 0.0733, 0.3839], ["H", "2i", 0.1641, 0.3949, 0.1322], ["H", "2i", 0.2769, 0.4016, 0.7961], ["N", "2i", 0.3053, 0.7253, 0.9374], ["N", "2i", 0.3563, 0.0499, 0.6852], ["S", "2i", 0.378, 0.8088, 0.7125], ["Br", "2i", 0.1789, 0.6375, 0.3869]], "relaxed_in": "r²SCAN+rVV10", "starting_structure": "a measured one from the Crystallography Open Database"}, "values": {"host_band_gap_eV": 3.25, "stable_charges": [0], "further_charges_may_be_stable": true, "transition_levels": [], "formation_energy_with_fermi_level_at_valence_band_top_eV": {"0": 0.45}, "formation_energy_with_fermi_level_in_mid_gap_eV": 0.45, "growth_for_these_energies": {"chemical_potentials_from_elements_at_0_K_eV": {"C": 0.0}, "in_equilibrium_with": ["the phases into which the crystal would decompose, in its place", "elemental C", "elemental S", "solid S₂Br₂ from the Materials Project"]}}, "ground_state": {"method": "r²SCAN+rVV10", "program": "our DFT code", "energy_above_hull_meV_per_atom": 332, "magnetic_order": "none"}, "notes_on_the_results": {"notes": ["Charges from +2 to −2 were calculated, in a supercell of 104 atoms whose images lie 11.3 Å apart. There, at one mean-value k-point, away from Γ, VASP relaxed nine defect structures with PBEsol, and then, with r²SCAN+rVV10, the best at each charge that the defect held. A relaxation stops, often at its first step in the second functional, once it is predicted to gain under 4 meV more in the first or 8 meV in the second, and that gain is counted. One that runs out of steps may have up to 50 meV left. The size correction (after Kumagai and Oba) uses a static permittivity of 2.6 to 4.1 by axis. Of three sites it is on the one that is lowest at a charge of 0, by 0.27 and 3.21 eV in PBEsol. Its other charges were started only there, and on another site its levels may differ. Of the six sites that C has, only three were calculated.", "Aligned by the mean electrostatic potential, HSE06's valence-band top lies 0.34 eV below r²SCAN+rVV10's, and its conduction-band bottom 0.36 eV above r²SCAN+rVV10's, whose gap is 2.55 eV with the supercell's settings. Unless it is said below, a deep level stays put while those edges move, so its depth changes by that edge's shift.", "The defect seems to be neutral at every Fermi level, with no level in the gap.", "At a charge of 0, one H atom nearby moves 1.7 Å, and then has 1 C at 1.10 Å, while one other H atom moves 1.6 Å, and 3 atoms have between them formed 1 C–H bond of 1.10 Å and 1 C–C bond of 1.52 Å.", "By these energies the crystal can't form from Br₂, H₂ and N₂ at 1000 K and 1 bar (−1.08 eV for Br, −0.71 eV for H and −1.03 eV for N), so, of the growths that its competing phases allow, the one that needs the least of those gases is taken, whether or not it is the best. These energies put the crystal 327 meV per atom above its competing phases of other formulas, so it is taken as level with them, which narrows the chemical potentials' range or fixes them.", "A separate search, for the crystal's doping limits, found this defect lower, with a formation energy at the valence-band top of 3.49 eV at a charge of −1, though perhaps on another site. So a stable charge or a level may be missing or wrong here.", "No growth is in equilibrium with so unstable a crystal. Its own atoms' chemical potentials are on average 0.33 eV higher than those that are used, and one element's may be many times that, which would shift the formation energies, but not the levels.", "Only the nearest neighbours are listed, so longer bonds may be left out. HSE06 often makes so wide a gap too narrow, by a few tenths of an eV or, in the widest, by over 2 eV, so levels may lie further from one edge or both than is given, and one just inside the true gap may be missed. The edges' error also passes into the formation energies of charged states, and of those with a shallow or localised carrier."], "on_the_method": {"known_error": "This sort of defect wasn't checked systematically, but donors' levels deeper than 0.1 eV were 0.4 eV from measured ones on average, and anion vacancies' 0.6 eV; formation energies were 0.5 eV off for Schottky and Frenkel pairs, nearly all in halides, and a like calculation of neutral oxygen vacancies was 0.8 eV off."}}, "run_times": {"this_property": ["Our DFT code, r²SCAN single point, 2 runs (26 atoms): 5 s (36 k-points) and 12 s (120 k-points) on 16 vCPUs (AMD EPYC).", "Our DFT code, r²SCAN single point with band energies, 4 runs (26 atoms): from 7 s (36 k-points, bands at 44 k-points) to 12 s (36 k-points, bands at 145 k-points) on 16 vCPUs, summing to 36 s.", "Our DFT code, HSE06 single point with band energies (26 atoms, 36 k-points, bands at 3 k-points): 2.4 min on 16 vCPUs (Intel Xeon).", "Our DFT code, r²SCAN DFPT Γ-point phonons, permittivity and Born charges with their ground state (26 atoms, 48 k-points, further k-points of its own for the field's response): 69 s on 16 vCPUs (Intel Xeon).", "pydefect, finite-size charge corrections, 6 runs: 2 to 3 s each on 4 vCPUs (AMD EPYC), summing to 13 s.", "Its runs, timed or not, include those on the perfect crystal, and any on an element, but not those behind its hull of competing phases."]}}